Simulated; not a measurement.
{"formula": "HgCo2S4", "space_group": "Fd-3m", "property": "band gap", "method": {"name": "HSE06, without phonons or spin–orbit coupling, but for the values that name the coupling", "program": "dft", "known_error": "In our tests on eight compounds of Cr, Fe, Co or Ni without moments, HSE06's gap was always wider than the measured one, by 0.5 to 2.3 eV, about as much as it lay above plain r²SCAN's."}, "notes": ["If this gap lies between the filled and the empty d levels of Co, HSE06 may overstate it, since in pyrite it sets such levels over 1 eV farther apart than GW does (Zhang and Jiang, 2021, Front. Chem. 9, 747972).", "HSE06's band edges were sought on its k-mesh, at points where the ground state's bands lie at or near their edges, and where its own levels pointed to a narrower gap. So a place that symmetry doesn't fix is usually taken from those bands, and is only rough.", "The change that spin–orbit coupling makes to the gap is from HSE06 made self-consistent with it.", "Coordinates of k are in the reciprocal axes of the conventional cell."], "structure": {"origin_choice": 2, "cell": {"a": 9.853}, "sites": [["Hg", "8a", 0.125, 0.125, 0.125], ["Co", "16d", 0.5, 0.5, 0.5], ["S", "32e", 0.2703, 0.2703, 0.2703]], "relaxed_in": "r²SCAN", "starting_structure": "a calculated one, made by putting other elements into a structure from the Materials Project or the Crystallography Open Database and relaxing it with the learned potential PET-OMat"}, "values": {"band_gap_eV": 1.41, "gap_type": "indirect", "valence_top_at": "Γ", "conduction_bottom_at": "near k = (0.83, 0, 0)", "least_direct_gap_eV": 2.0, "least_direct_gap_at": "near k = (0.5, 0, 0)", "band_gap_with_spin_orbit_eV": 1.36, "least_direct_gap_with_spin_orbit_eV": 1.97}, "ground_state": {"method": "r²SCAN", "program": "dft", "energy_above_hull_meV_per_atom": 21, "band_gap_eV": 0.69, "band_gap_with_spin_orbit_eV": 0.65, "magnetic_order": "none"}, "run_times": {"this_property": ["HSE06 single point with band energies, 2 runs (14 atoms, bands at 2 k-points): 13 s (16 k-points) and 30 s (4×4×4 k-mesh) on 16 vCPUs (Intel Xeon).", "HSE06+SOC single point with band energies (14 atoms, 16 k-points, bands at 2 k-points): 2.4 min on 16 vCPUs (Intel Xeon).", "Together these used 49 vCPU-minutes."]}}